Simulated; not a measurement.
{"step": "Hf(HCl)(NH2)CpCl2* → Hf(NH2)CpCl2* + HCl*", "abbreviations": {"Cp": "cyclopentadienyl, C5H5"}, "face": "HfN(100)", "about": "Part of a network of reactions for the thermal atomic layer deposition of HfN on itself. The slab was cut from the crystal at rev-vdW-DF2's lattice (a = 4.529 Å), and is 6.9 Å thick, with its lowest 50% of atoms held and Hf and N outermost. In rev-vdW-DF2 it had the lowest surface energy of 6 endings with the film's own formula, of 6 low-index faces that aren't polar, each in its smallest cell. In rev-vdW-DF2's tests of this slab with Cl, CO and an adatom, a finer k-mesh than the energies' moved an energy of adsorption by up to 0.02 eV (1.1%), a wider cell (where the site was the same) by 0.01 eV (0.6%), and more held layers by 0.07 eV (3.0%), where the percentages are of those energies' mean size. Its low work function can bring the program's warning of density in the vacuum, but 7.5 Å more vacuum moved the energies of NH₃, NH₂ and Br by at most 0.001 eV (0.1% of their binding). Vibrations are taken on a rigid slab, so by the reduced mass the stretch of a bond to one of its N, other than H's, can be a quarter or more too low.", "method": "Plane-wave PAW DFT in our DFT code. rev-vdW-DF2 made the structures and vibrations, from starts that learned potentials proposed, and r²SCAN+rVV10, optB88-vdW and RPBE are single points on those structures. optB88-vdW is close kin to rev-vdW-DF2, so their agreement shows little, and RPBE has no dispersion, so it binds large fragments too weakly. A star marks what is adsorbed. Each fragment is alone in its cell on a clean face, where a film that grows is crowded and rough. Energies are electronic, with no zero-point energy unless they say so. The slab is Hf60N60, with its lowest 60 atoms held, in a cell of 1.54 nm² by 25 Å, with a dipole correction. Its k-mesh is 2×2 shifted for structures and 3×3 shifted for energies, which are extrapolated from a Gaussian smearing of 0.2 eV. Each energy had a search for lower electronic states. rev-vdW-DF2's also tested for a magnet, and the other methods have spin only where it found one. Wavenumbers are with the slab held still, so by the reduced mass the stretch of a bond to one of its atoms is too low, by up to about half where that atom is much the lighter. Reactants and products are each at their lowest found, and apart, from runs that aren't among those timed here. Atoms count as bonded within 1.22 times the sum of their covalent radii plus 0.1 Å, and hollows of different stacking aren't told apart.", "search": "The learned potential PET-MAD began 18 scans and 40 guesses with the bonds half made, and refined the lowest, which it also tried at 24 other places. Another learned potential climbed from 32 copies of the lowest tops. DFT tried 2 of the lowest paths, and a lower one may exist. Moves between sites and conformers are taken to be faster than the step. One calculator jumped between all these structures, which is the likely cause of any warning on its trajectory's energy.", "known_errors": ["Against 15 barriers of small molecules on Ru, Rh, Ir and NiAl, derived from measurements (three are those of functionals that match molecular beams, one of them RPBE), the mean absolute error was 0.41 eV (46% of the mean size) in rev-vdW-DF2, 0.50 (55%) in r²SCAN+rVV10, 0.35 (39%) in optB88-vdW and 0.16 (18%) in RPBE. On average rev-vdW-DF2 put the 7 from the gas 0.56 eV (77%) too low, the 5 splittings on the surface 0.29 eV (31%) too low and the 3 recombinations 0.28 eV (22%) too high. In rev-vdW-DF2, 29 differences between them of over 0.2 eV (0.87 on average) were 58% off, and 86% had the right sign. So rev-vdW-DF2 missed our pass mark (0.2 eV and 25%, with differences under 50% off and 85% right in sign). RPBE met it. Trends between faces are barely tested. No measured case had a halogen, a precursor or a large ligand, or was on Mo or a silicide.", "In all 26 whole reactions that were checked against tabulated enthalpies (of metal halides, carbonyls and RuO₄), all four methods put the way from the gaseous precursor to the film too far uphill, by a mean 1.6 to 1.9 eV a molecule (47% to 57% of the mean size). Their spread doesn't show this error, and how it's shared among the steps is unknown.", "A random 162 steps were searched again on PET-MAD alone, about three times as hard and from another seed. In rev-vdW-DF2 its top was over 0.1 eV lower (about 14% of a typical barrier) in 24, and that much higher in 11. Only 10 of the lower ones were converged saddles that lead to the products, and those were at most 0.5 eV lower.", "As a test of the program alone, VASP made r²SCAN+rVV10 single points on the same structures for 1099 steps of smaller fragments without spin. Its barriers differed from our DFT code's by a mean 0.004 eV (0.6% of their mean size), and by at most 0.03."], "outcome": "In DFT a rough band between a minimum of the reactants and one of the products showed no saddle above both, so the top is the highest minimum on it.", "in_rev-vdW-DF2": {"apart": {"Hf(NH2)CpCl2*": "Hf to 4 Hf and 1 N; C to 1 Hf; Cl to 1 Hf (×2); N to 1 Hf"}, "along_the_path": {"before": {"eV_against_the_top_on_the_structures_mesh": 0.0, "parting_Hf1–Cl12_Å": 3.2, "bonded": "Hf to 3 Hf and 1 N; Cl to 1 Hf (×3); N to 1 Hf"}, "top": {"eV_against_the_top_on_the_structures_mesh": 0.0, "parting_Hf1–Cl12_Å": 3.2, "bonded": "Hf to 3 Hf and 1 N; Cl to 1 Hf (×3); N to 1 Hf"}, "after": {"eV_against_the_top_on_the_structures_mesh": -4.0, "parting_Hf1–Cl12_Å": 4.95, "bonded": "Hf to 4 Hf and 1 N; Cl to 1 Hf (×3); H to 1 Hf; N to 1 Hf"}}, "at_the_top": {"bonds_to_the_slab_Å": {"Hf1–N(s)": [2.37], "Hf1–Hf(s)": [3.36, 3.58, 3.64], "Cl12–Hf(s)": [2.84], "Cl14–Hf(s)": [2.59], "Cl15–Hf(s)": [2.56], "N16–Hf(s)": [2.26]}, "own_bonds_Å": {"Hf1–C2": 2.58, "Hf1–C4": 2.65, "C2–C4": 1.41, "Hf1–C6": 2.62, "C4–C6": 1.41, "Hf1–C8": 2.53, "C6–C8": 1.42, "Hf1–C10": 2.51, "C2–C10": 1.43, "C8–C10": 1.42, "Cl12–H13": 1.35, "Hf1–Cl14": 2.63, "Hf1–Cl15": 2.54, "Hf1–N16": 2.15}, "bader_charge_e": -0.61, "bader_charges_e": {"Hf1": 2.07, "C2": -0.15, "C4": -0.11, "C6": -0.12, "C8": -0.17, "C10": -0.16, "Cl12": -0.44, "Cl14": -0.72, "Cl15": -0.72, "N16": -1.29}, "work_function_eV": {"clean": 2.87, "with_it": 2.93}, "d_band_centre_of_the_bonded_atoms_when_clean_eV": 1.44, "largest_move_of_a_slab_atom_Å": 0.38, "wavenumbers_cm-1": "72i 38 50 57 65 72 81 93 101 115 129 152 190 201 213 233 245 265 277 283 436 483 506 525 588 593 686 739 781 795 810 832 834 876 903 1005 1015 1057 1061 1130 1250 1366 1369 1430 1438 1486 2102 3128 3135 3146 3153 3161 3251 3340", "structure_Å": "Hf1 0.00 0.00 2.72; C2 0.67 -1.05 4.97; H3 1.31 -1.93 4.95; C4 -0.74 -1.06 5.03; H5 -1.38 -1.94 5.04; C6 -1.19 0.28 5.03; H7 -2.23 0.60 5.04; C8 -0.05 1.13 4.97; H9 -0.07 2.22 4.98; C10 1.10 0.30 4.95; H11 2.13 0.64 4.97; Cl12 2.12 2.40 2.66; H13 2.76 1.21 2.61; Cl14 2.46 -0.91 2.51; Cl15 -2.00 1.55 2.48; N16 -1.13 -1.76 2.23; H17 -0.79 -2.64 2.63; H18 -2.13 -1.71 2.50; Hf(s) -0.96 -1.70 -0.02; Hf(s) 2.16 -0.93 -0.06; Hf(s) -1.75 1.42 -0.06; N(s) 0.22 0.27 0.38; Hf(s) 1.39 2.22 -0.08"}}, "notes": ["Hf(HCl)(NH2)CpCl2* has no energy, as it relaxed to HfH(NH2)CpCl2* + Cl*.", "HCl* has no energy, as it relaxed to Cl* + H*.", "Whatever has over nine atoms other than H is in a wider cell than the rest. Each energy is taken against its own cell's clean slab.", "Past the top further bonds part, to give HfH(NH2)CpCl2* + Cl*, so the path doesn't end at the equation's products, and any backward rate follows only from detailed balance."], "run_times": ["a search for a fragment's poses with the learned potential PET-MAD (138 atoms): 1,828 s on 16 vCPUs (AMD EPYC).", "a search for a step's saddles with the learned potential PET-MAD (138 atoms): 1,245 s on 16 vCPUs (AMD EPYC).", "rev-vdW-DF2 search for a saddle and its ends in our DFT code, with the learned potential PET-MAD choosing the steps (138 atoms): 21,246 s on 16 vCPUs (AMD EPYC).", "rev-vdW-DF2 relaxation of a slab in our DFT code (120 atoms): 125 s on 16 vCPUs (AMD EPYC).", "a run of our DFT code that needed more memory (120 atoms): 1,107 s on 16 vCPUs (Intel Xeon).", "rev-vdW-DF2 single point on a slab in our DFT code, with a search for lower electronic states, 2 runs (120 to 138 atoms): 928 to 1,175 s each on 32 vCPUs (AMD EPYC).", "r²SCAN+rVV10 single point on a slab in our DFT code, with a search for lower electronic states, 2 runs (120 to 138 atoms): 543 to 899 s each on 16 vCPUs (AMD EPYC, Intel Xeon).", "optB88-vdW single point on a slab in our DFT code, with a search for lower electronic states, 2 runs (120 to 138 atoms): 194 to 219 s each on 16 vCPUs (AMD EPYC).", "RPBE single point on a slab in our DFT code, with a search for lower electronic states, 2 runs (120 to 138 atoms): 162 to 216 s each on 16 vCPUs (AMD EPYC).", "rev-vdW-DF2 single point on a slab in our DFT code, with a search for lower electronic states (120 atoms): 70 s on 16 vCPUs (AMD EPYC).", "searches for saddles and their ends with a learned potential, and not DFT (138 atoms): 51 s on one shared H100.", "rev-vdW-DF2 force constants of an adsorbate by finite differences in our DFT code, 3 runs (138 atoms): 3,782 to 6,808 s each on 16 vCPUs (AMD EPYC, Intel Xeon)."]}